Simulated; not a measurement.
{"formula": "BaF2", "space_group": "P6_3/mmc", "property": "effective masses", "method": {"name": "r²SCAN without spin–orbit coupling or phonons, as the bare bands' conductivity masses, averaged over each edge's carriers at 300 K", "program": "The DFT code and BoltzTraP2 26.3.1", "known_error": "We have no test on bands as narrow as its holes', whose masses depend strongly on the functional, and whose real carriers often hop as small polarons, while in our tests the electrons' masses of 12 semiconductors were 8% off HSE06's."}, "notes": ["A carrier's mass is the harmonic mean over directions.", "The distance to the next band is the least at one k-point, among the states within 0.1 eV of the edge.", "The remaining notes are on the crystal's structure and ground state.", "A real form can lie above another if it is made at high pressure or temperature. DFT can also misrank two forms, as r²SCAN puts rutile above anatase, and hcp Co above bcc.", "The gap of a halide in r²SCAN is typically 25 to 35% too narrow, by our tests."], "structure": {"cell": {"a": 4.403, "c": 6.009}, "sites": [["Ba", "2c", "1/3", "2/3", 0.25], ["F", "2a", 0, 0, 0], ["F", "2d", "1/3", "2/3", 0.75]], "relaxed_in": "r²SCAN", "starting_structure": "a calculated one from the Materials Project"}, "values": {"electron_mass_mₑ": 0.62, "electron_masses_by_direction_mₑ": {"in the ab plane": 0.66, "along c": 0.55}, "electron_density_of_states_mass_mₑ": 0.98, "effective_density_of_conduction_states_at_300_K_per_cm3": 2.4e+19, "conduction_bottom_at": "K", "distance_to_the_next_conduction_band_eV": 1.62, "hole_mass_mₑ": 3.4, "hole_masses_by_direction_mₑ": {"in the ab plane": 12, "along c": 1.4}, "hole_density_of_states_mass_mₑ": 5.1, "effective_density_of_valence_states_at_300_K_per_cm3": 2.9e+20, "valence_top_at": "Γ", "distance_to_the_next_valence_band_eV": 0.23}, "ground_state": {"method": "r²SCAN", "program": "dft", "energy_above_hull_meV_per_atom": 95, "magnetic_order": "none"}, "notes_on_the_results": {"notes": ["The remaining notes are on the crystal's structure and ground state.", "The crystal lies 95 meV per atom above another structure of this formula, a measured one (COD 9009004) in space group Fm-3m."]}, "run_times": {"this_property": ["r²SCAN single point with band energies, 5 runs (6 atoms, 100 k-points): from 7 s (bands at 56 k-points) to 13 s (bands at 191 k-points) on 4 vCPUs (AMD EPYC), summing to 50 s.", "BoltzTraP2, band interpolation and Boltzmann transport (6 atoms, 4 bands, 295 irreducible k-points): 6 s on 4 vCPUs (Intel Xeon).", "Together these used 3.7 vCPU-minutes."]}}